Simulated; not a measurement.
{"formula": "Ag4Al3", "space_group": "Cm", "property": "plasma frequency and Fermi velocity", "method": {"name": "r²SCAN", "program": "The DFT code and BoltzTraP2 26.3.1", "known_error": "In our tests on 28 metals, its plasma frequencies missed the measured ones by 13% in the median and were mostly too high, most of all in the magnets Fe and FeSn, at 1.7 and 2.6 times the measured."}, "notes": ["BoltzTraP2 interpolated the bands from 7394 irreducible k-points. The sums over the Fermi surface are at 300 K, without spin–orbit coupling. The plasma frequency is Drude's, unscreened. All electrons are taken to have one mean free path λ, which isn't calculated. Correlations that make electrons heavier are left out."], "values": {"plasma_frequency_eV": 6.3, "rms_fermi_velocity_1e5_m_per_s": 8.91, "resistivity_times_mean_free_path_1e-16_ohm_m2": 12.1, "lowest_plasma_frequency_eV": 5.49, "highest_plasma_frequency_eV": 6.67, "resistivity_times_mean_free_path_along_best_axis_1e-16_ohm_m2": 10.7, "resistivity_times_mean_free_path_along_worst_axis_1e-16_ohm_m2": 15.4}, "structure": {"cell": {"a": 12.12, "b": 2.96, "c": 6.906, "beta": 111.66}, "sites": [["Ag", "2a", 0, 0, 0], ["Ag", "2a", 0.1346, 0, 0.4365], ["Ag", "2a", 0.2803, 0, 0.8565], ["Ag", "2a", 0.7228, 0, 0.16], ["Al", "2a", 0.4267, 0, 0.2894], ["Al", "2a", 0.5686, 0, 0.7231], ["Al", "2a", 0.8534, 0, 0.5785]], "relaxed_in": "r²SCAN", "starting_structure": "a calculated one from the Alexandria database"}, "ground_state": {"method": "r²SCAN", "program": "dft", "energy_above_hull_meV_per_atom": 29, "magnetic_order": "none"}, "notes_on_the_results": {"notes": ["The plasma frequency is 6.67 eV at 5° from [10−1], 6.66 along b and 5.49 at 28° from [101], with a root mean square of 6.30. On their own k-mesh, these sums have 0.31 states per eV and atom at the Fermi level.", "The resistivity times λ is 10.7 × 10⁻¹⁶ Ω m² along b, 11.2 at 7° from [10−1] and 15.4 at 26° from [101], with a harmonic mean of 12.1.", "The remaining notes are on the crystal's structure and ground state.", "The crystal's relaxation began in space group P1 with 7 atoms in the primitive cell, and ended within 0.03 Å of the higher symmetry of space group Cm.", "Another structure of this formula, one from Alexandria in space group Immm, lies 16 meV per atom below the crystal."]}, "run_times": {"this_property": ["r²SCAN single point with band energies, 12 runs (7 atoms, 420 k-points): from 11 s (bands at 969 k-points) to 40 s (bands at 1,479 k-points) on 16 vCPUs, summing to 4.8 min.", "BoltzTraP2, band interpolation and Boltzmann transport, 3 runs (7 atoms, 4 bands): from 9 s (338 irreducible k-points) to 49 s (2,791 irreducible k-points) on 4 vCPUs (Intel Xeon), summing to 69 s.", "BoltzTraP2, band interpolation and Boltzmann transport (7 atoms, 4 bands, 7,394 irreducible k-points): 91 s on 32 vCPUs (AMD EPYC).", "Together these used 2.2 vCPU-hours."]}}